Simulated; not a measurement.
{"formula": "MgZnSeS", "space_group": "R3m", "property": "Seebeck coefficient against doping and temperature", "of": {"carriers": "electrons"}, "method": {"name": "Boltzmann equation at a constant relaxation time, on HSE06's bands with spin–orbit coupling, as our own script fitted them to its levels and r²SCAN's", "program": "The DFT code and BoltzTraP2 26.3.1"}, "notes": ["BoltzTraP2 interpolated the bands from 148 k-points that symmetry leaves distinct, and misses further points near the edges by about 1 meV.", "Each mass is that of one parabolic band with as many electrons and the same conductivity or Seebeck coefficient.", "The values without an axis are for grains of all orientations side by side.", "While one sign of carrier conducts, the coefficient depends on how the relaxation time changes with energy, and not on its length. The second set of values has scattering in proportion to the density of states, which in doped crystals missed measurements by more, nearly always falling short, and sometimes had the wrong sign.", "The highest power factor is sought among the dopings of 10¹⁷ to 10²¹ per cm³ that give the coefficient the carriers' own sign, and leave the Fermi level within 0.5 eV of the gap.", "Doping only moves the Fermi level in the static crystal's bands, which is crude at 10²¹ per cm³. Phonon drag and polarons are left out, and whether the crystal can be so doped or so heated isn't calculated.", "The remaining notes are on the crystal's structure and ground state.", "The gap in r²SCAN is typically 20 to 30% too narrow, by our tests."], "caution": "Some of these results are doubtful; see the notes after them.", "structure": {"cell": {"a": 4.011, "c": 19.619}, "sites": [["Mg", "3a", 0, 0, 0], ["Zn", "3a", 0, 0, 0.4923], ["Se", "3a", 0, 0, 0.8683], ["S", "3a", 0, 0, 0.3731]], "relaxed_in": "r²SCAN", "starting_structure": "a calculated one from the Alexandria database"}, "values": {"net_doping_per_cm3": [1e+18, 1e+19, 1e+20, 1e+21], "seebeck_coefficient_microvolt_per_K": {"300 K": [-277, -109, -28, null], "600 K": [-366, -180, -56, null], "900 K": [-421, -230, -82, null]}, "seebeck_coefficient_with_scattering_by_density_of_states_microvolt_per_K": {"300 K": [-228, -74, -11, null], "600 K": [-315, -134, -25, null], "900 K": [-366, -177, -39, null]}, "seebeck_coefficient_by_axis_microvolt_per_K": {"a": {"300 K": [-277, -109, -28, null], "600 K": [-366, -181, -56, null], "900 K": [-421, -230, -83, null]}, "c": {"300 K": [-277, -108, -28, null], "600 K": [-366, -180, -55, null], "900 K": [-420, -229, -81, null]}}, "conductivity_over_relaxation_time_1e18_per_ohm_m_s": {"300 K": [0.15, 1.5, 12, null], "600 K": [0.14, 1.4, 12, null], "900 K": [0.14, 1.3, 11, null]}, "conductivity_over_relaxation_time_by_axis_1e18_per_ohm_m_s": {"a": {"300 K": [0.16, 1.6, 13, null], "600 K": [0.16, 1.5, 13, null], "900 K": [0.15, 1.5, 12, null]}, "c": {"300 K": [0.12, 1.2, 9.6, null], "600 K": [0.12, 1.1, 9.5, null], "900 K": [0.11, 1.1, 9.2, null]}}, "fermi_level_above_the_conduction_band_bottom_eV": {"300 K": [-0.01, 0.08, 0.38, null], "600 K": [-0.09, 0.06, 0.37, null], "900 K": [-0.18, 0.02, 0.35, null]}, "conductivity_mass_in_electron_masses": {"300 K": [0.19, 0.19, 0.24, null], "600 K": [0.2, 0.2, 0.24, null], "900 K": [0.21, 0.21, 0.25, null]}, "seebeck_mass_in_electron_masses": {"300 K": [0.18, 0.18, 0.2, null], "600 K": [0.19, 0.19, 0.2, null], "900 K": [0.19, 0.19, 0.21, null]}, "highest_power_factor_over_relaxation_time_1e10_W_per_m_K2_s": {"300 K": 1.7, "600 K": 4.8, "900 K": 8.6}, "doping_at_that_power_factor_per_cm3": {"300 K": 7e+18, "600 K": 2e+19, "900 K": 4e+19}, "seebeck_coefficient_at_that_power_factor_microvolt_per_K": {"300 K": -135, "600 K": -133, "900 K": -136}, "gap_of_these_bands_eV": 2.9}, "ground_state": {"method": "r²SCAN", "program": "dft", "energy_above_hull_meV_per_atom": 26, "magnetic_order": "none"}, "notes_on_the_results": {"notes": ["The bands are r²SCAN's, corrected by a fit to HSE06's own levels at 58 k-points. Near the edges the fit misses a point that is left out of it by about 1 meV, on average.", "The bands have a gap of 2.90 eV, against a gap of 2.42 eV in r²SCAN with spin–orbit coupling.", "Within 0.3 eV of their bottom, the conduction bands have minima at Γ (one valley).", "A null Seebeck coefficient at one doping is where the Fermi level would lie over 0.5 eV beyond the gap, which wasn't calculated."], "on_the_method": {"known_error": "In our only tests with gaps over 1 eV in r²SCAN, on three oxides and TiCoSb, whose gaps reach 2.2 eV, it fell short of all 14 measured coefficients, typically by a third."}}, "run_times": {"this_property": ["r²SCAN+SOC single point with band energies, 7 runs (4 atoms, 108 k-points): from 11 s (bands at 10 k-points) to 27 s (bands at 59 k-points) on 4 vCPUs (AMD EPYC), summing to 1.9 min.", "Gaussian-process model of a hybrid's correction to the bands, 3 runs: 1 to 2 s each on 4 vCPUs (AMD EPYC), summing to 4 s.", "HSE06+SOC single point with band energies, 2 runs (4 atoms, 64 k-points, light settings): 54 s (bands at 28 k-points) and 56 s (bands at 20 k-points) on 16 vCPUs (AMD EPYC).", "BoltzTraP2, band interpolation and Boltzmann transport (4 atoms, 8 bands, 148 irreducible k-points): 16 s on 4 vCPUs (AMD EPYC).", "BoltzTraP2, band interpolation and search for valleys (4 atoms, 8 bands, 148 irreducible k-points): 15 s on 4 vCPUs (AMD EPYC).", "Together these used 39 vCPU-minutes."]}}